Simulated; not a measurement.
{"formula": "ZnAs", "space_group": "Imm2", "property": "relaxed structure and formation energy", "method": {"name": "r²SCAN", "program": "dft", "known_error": "On compounds other than oxides and halides in our tests, it missed measured formation enthalpies by 0.06 eV per atom and volumes by 1.6% on average. Its competing phases and elements may have used any of our builds. Put on one zero, their energies agreed within 0.13 meV per atom in nine of ten, but about one magnetic run in fifty ended in another state."}, "notes": ["A learned potential took the relaxation's first steps, and DFT finished it. No distortion of lower symmetry was looked for, except any that an order of spins or orbitals brings, so the crystal may be unstable against one.", "The hull is built from a list of measured and predicted phases of these elements, in the same method. Most of those were relaxed by a learned potential and then loosely by DFT, which in a few left the potential's cell as it was.", "The states at the Fermi level are averaged over about 0.1 eV.", "The formation energy is relative to hcp Zn and black As (not its usual form)."], "structure": {"cell": {"a": 2.93, "b": 4.152, "c": 6.691}, "sites": [["Zn", "2a", 0, 0, 0], ["As", "2b", 0, 0.5, 0.1904]], "relaxed_in": "r²SCAN", "before_relaxation": {"source": "a calculated one from the Alexandria database", "space_group": "Imm2", "cell": {"a": 2.926, "b": 4.226, "c": 6.819}, "sites": [["Zn", "2a", 0, 0, 0], ["As", "2b", 0, 0.5, 0.188]]}}, "values": {"formation_energy_eV_per_atom": -0.134, "energy_above_hull_meV_per_atom": 88, "cohesive_energy_eV_per_atom": 2.3, "band_gap_eV": 0.0, "states_at_fermi_level_per_eV_per_atom": 0.25, "unenhanced_sommerfeld_coefficient_mJ_per_K2_per_mol_of_atoms": 0.6, "density_g_per_cm3": 5.72, "volume_Å3_per_atom": 20.35, "magnetic_order": "none", "dimensions_of_bonding": 3, "is_polar": true, "nearest_neighbours_Å": {"Zn–As": 2.44}, "neighbours": {"Zn": "4 As (2 at 2.44 and 2 at 2.54 Å) and 2 Zn at 2.93 Å [ZnAs₄, with angles of 71, 115 and 117°]", "As": "4 Zn (2 at 2.44 and 2 at 2.54 Å)"}, "lowest_mixture_of_other_formulas": [{"formula": "Zn3As2", "space_group": "I4_1/acd", "share_of_atoms": 0.625, "formation_energy_eV_per_atom": -0.221, "structure_is_from": "the Materials Project"}, {"formula": "ZnAs2", "space_group": "P2_1/c", "share_of_atoms": 0.375, "formation_energy_eV_per_atom": -0.223, "structure_is_from": "the Materials Project"}], "energy_above_that_mixture_meV_per_atom": 88}, "measured": ["Measured on ZnAs (Pbca): band gap 0.9 eV (diffuse reflectance).", "Measured on ZnAs (Pbca): volume 19.46 Å³/atom (100 K, diffraction).", "Measured on ZnAs (Pbca): volume 19.49 Å³/atom (300 K, diffraction)."], "notes_on_the_results": {"notes": ["Through its 4 As, Zn shares corners with 12 Zn (Zn–As–Zn 71 to 117°).", "Another structure of this formula, a measured one (COD 4340532) in space group Pbca, lies 65 meV per atom below the crystal. That structure has a formation energy of −0.198 eV per atom and 19.4 Å³ per atom, and is listed with 16 atoms in its primitive cell. On its own mesh of k-points, that structure's gap is 0.8 eV in r²SCAN (a full calculation, which looks between those k-points, may find it up to 1 eV narrower, or closed).", "No lower state came from starting with parallel spins."]}, "run_times": {"relaxation_and_ground_state": ["The learned potential PET-MAD, first guess at the structure, which DFT may not use (2 atoms): 9 s on 4 vCPUs (AMD EPYC).", "r²SCAN single point, 4 runs (2 atoms): from 9 s (1,536 k-points, light settings) to 16 s (1,536 k-points, spin-polarised, light settings) on 4 vCPUs (Intel Xeon), summing to 51 s.", "r²SCAN relaxation (2 atoms, 2,304 k-points, 5 steps): 27 s on 4 vCPUs (Intel Xeon).", "r²SCAN relaxation (2 atoms, 6,144 k-points, 4 steps): 21 s on 16 vCPUs (Intel Xeon).", "r²SCAN single point with band energies (2 atoms, 1,080 k-points, bands at 911 k-points): 15 s on 4 vCPUs (Intel Xeon).", "Together these used 12 vCPU-minutes."]}}